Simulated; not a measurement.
{"formula": "MoC", "space_group": "P-6m2", "property": "core-level shift in X-ray photoemission", "of": {"line": "Mo 3d", "reference": "molybdenum, in space group 229"}, "method": {"name": "r²SCAN without spin–orbit coupling, with a core electron lifted to the Fermi level on one atom in a supercell of 54 atoms, and the valence electrons relaxed (ΔSCF). Our own script subtracts the reference crystal's result", "program": "VASP 6.6.1", "known_error": "In our tests on 43 lines of metals it missed the measured shifts by 0.3 eV on average, and Pd's and Pt's in intermetallics were about 0.6 too high."}, "notes": ["A positive shift is a higher binding energy than the reference's. The initial-state part is from the level's depth in the ground state, and the screening part is positive where the hole is screened less well than in the reference. Satellites, vibrations and surfaces are left out.", "The level's depth is from the crystal's own cell, and the screening part from two runs of the supercell with the same settings, with the hole and without. There the hole's atom is a species of its own, and the others may have softer PAW files.", "The reference was calculated at its measured structure."], "structure": {"cell": {"a": 2.911, "c": 2.817}, "sites": [["Mo", "1a", 0, 0, 0], ["C", "1d", "1/3", "2/3", 0.5]], "relaxed_in": "r²SCAN", "starting_structure": "a calculated one from the Materials Project"}, "values": {"binding_energy_from_the_fermi_level_eV": 227.87, "binding_energy_shift_eV": -0.03, "initial_state_part_eV": -0.14, "screening_part_eV": 0.11, "counted_from": "the Fermi level", "reference_counted_from": "the Fermi level"}, "ground_state": {"method": "r²SCAN", "program": "our DFT code", "energy_above_hull_meV_per_atom": 0, "magnetic_order": "none"}, "run_times": {"this_property": ["VASP, r²SCAN ground state with its core levels, 2 runs: 26 s (2 atoms, 23×23×23 k-mesh) and 26 s (1 atom, 24×24×24 k-mesh) on 16 vCPUs.", "VASP, r²SCAN ΔSCF core-level binding energy from a ground state and a core-hole run, 2 runs (4×4×4 k-mesh): 4.3 min (27 atoms) and 6.6 min (54 atoms) on 16 vCPUs.", "Together these used 3.1 vCPU-hours.", "Its runs, timed or not, include those on its reference."]}}